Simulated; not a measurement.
{"formula": "K2TlBiI6", "space_group": "R3", "property": "orbital make-up of the electronic states", "method": {"name": "r²SCAN+rVV10, with Löwdin's projections of the states", "program": "our DFT code", "known_error": "In our tests on 61 crystals, our DFT code and VASP agreed within 0.05 eV on a centre and 1 point on a share nine times in ten, but another choice of orbitals often changes a share by 10 to 60% of itself, and typically moves a centre by 0.1 eV, or by 0.3 for an early metal's d and 0.7 for a metal's p."}, "notes": ["Our DFT code projects the states on free atoms' orbitals, made orthogonal by Löwdin's method, and our own script averages over energy, so counts and shares are approximate.", "A shell's centre is the mean energy of the middle 80% of its filled states, over all its element's atoms, and its marks are the means around their 10% and 90% points. Its count includes its share of the bonds, so a formally empty shell has one too.", "Energies are from the valence-band top, and states are counted down to −17 eV. A shell may have gaps between its marks, so its centre is a mean and needn't be a level. Weight in a distant band can pull a mark far out, and the centre too.", "The shares of the highest filled and the lowest empty state are means over any states that are degenerate with them. Those within 0.3 eV can differ, since a flatter band nearby can outweigh that state.", "The rest of the states lies in shells that aren't named, such as most elements' outer s, or in no orbital, as between the atoms. Most metals' empty p shells aren't projected on, so their neighbours' counts and shares take in part of that weight.", "These states are calculated without spin–orbit coupling, which would split Bi 6p, I 5p and Tl 6p.", "The remaining notes are on the crystal's structure and ground state.", "Without spin–orbit coupling, the gap in r²SCAN+rVV10 of a compound of Pb, Bi or Po can be far wider than the real one, as it is in PbTe and Bi₂Te₃.", "With spin–orbit coupling a gap in r²SCAN+rVV10 is usually too narrow, so it needn't be nearer the real one than the gap without."], "values": {"filled_shells": {"K 3p": {"electrons_per_atom": 6.0, "centre_eV": -13.31, "lower_mark_eV": -13.4, "upper_mark_eV": -13.2}, "Tl 6s": {"electrons_per_atom": 1.9, "centre_eV": -4.22, "lower_mark_eV": -5.2, "upper_mark_eV": -0.5}, "Tl 6p": {"electrons_per_atom": 1.0, "centre_eV": null, "lower_mark_eV": null, "upper_mark_eV": -1.4}, "Bi 6s": {"electrons_per_atom": 2.0, "centre_eV": -10.57, "lower_mark_eV": -12.8, "upper_mark_eV": -4.8}, "Bi 6p": {"electrons_per_atom": 2.3, "centre_eV": null, "lower_mark_eV": null, "upper_mark_eV": -2.7}, "I 5p": {"electrons_per_atom": 5.4, "centre_eV": -1.61, "lower_mark_eV": -3.1, "upper_mark_eV": -0.9}}, "shares_within_0.3_eV_of_the_valence_band_top_percent": {"I 5p": 72, "Tl 6s": 20, "Bi 6s": 4, "Bi 6p": 2, "Tl 6p": 1, "the rest": 2}, "shares_within_0.3_eV_of_the_conduction_band_bottom_percent": {"Bi 6p": 48, "I 5p": 21, "Tl 6p": 20, "the rest": 12}, "shares_of_the_highest_filled_state_percent": {"I 5p": 72, "Tl 6s": 21, "Bi 6s": 6, "the rest": 1}, "shares_of_the_lowest_empty_state_percent": {"Bi 6p": 48, "Tl 6p": 24, "I 5p": 18, "the rest": 10}}, "structure": {"cell": {"a": 8.595, "c": 21.652}, "sites": [["K", "3a", 0, 0, 0], ["K", "3a", 0, 0, 0.4851], ["Tl", "3a", 0, 0, 0.2007], ["Bi", "3a", 0, 0, 0.6924], ["I", "9b", 0.0139, 0.3943, 0.4383], ["I", "9b", 0.0576, 0.6874, 0.2731]], "relaxed_in": "r²SCAN+rVV10", "starting_structure": "a calculated one from the Alexandria database"}, "ground_state": {"method": "r²SCAN+rVV10", "program": "our DFT code", "energy_above_hull_meV_per_atom": 38, "magnetic_order": "none"}, "notes_on_the_results": {"notes": ["Part of Tl 6p lies far down, among the s bands, which pull its lower mark down to −12.0 eV, and can pull its centre too, which comes out at −3.90 eV, so neither is given as a value.", "Part of Bi 6p lies far down, among the s bands, which pull its lower mark down to −10.3 eV, and can pull its centre too, which comes out at −3.84 eV, so neither is given as a value.", "The highest energy at which K 3p holds most of the states is −13.24 eV, and the next band begins 0.30 eV above that."]}, "run_times": {"this_property": ["Our DFT code, r²SCAN+rVV10 single point with density of states (10 atoms, 4×4×4 k-mesh, 8×8×8 k-mesh for the density of states): 81 s on 16 vCPUs (Intel Xeon)."]}}